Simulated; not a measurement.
{"formula": "V3GeC", "space_group": "Cmcm", "property": "orbital make-up of the electronic states", "method": {"name": "r²SCAN, with Löwdin's projections of the states", "program": "our DFT code", "known_error": "In our tests on 61 crystals, our DFT code and VASP agreed within 0.05 eV on a centre and 1 point on a share nine times in ten, but another choice of orbitals often changes a share by 10 to 60% of itself, and typically moves a centre by 0.1 eV, or by 0.3 for an early metal's d and 0.7 for a metal's p."}, "notes": ["Our DFT code projects the states on free atoms' orbitals, made orthogonal by Löwdin's method, and our own script averages over energy, so counts and shares are approximate.", "A shell's centre is the mean energy of the middle 80% of its filled states, over all its element's atoms, and its marks are the means around their 10% and 90% points. Its count includes its share of the bonds, so a formally empty shell has one too.", "Energies are from the Fermi level, and states are counted down to −17 eV. A shell may have gaps between its marks, so its centre is a mean and needn't be a level. Weight in a distant band can pull a mark far out, and the centre too.", "Densities of states are of both spins, and are converged to about 5%, except beside narrow peaks and in dips. Those at the Fermi level are averaged over about 0.1 eV, so beside a steep edge they take in its tail.", "The rest of the states lies in shells that aren't named, such as most elements' outer s, or in no orbital, as between the atoms. Most metals' empty p shells aren't projected on, so their neighbours' counts and shares take in part of that weight."], "structure": {"cell": {"a": 3.058, "b": 9.949, "c": 7.819}, "sites": [["V", "4c", 0, 0.0412, 0.25], ["V", "8f", 0, 0.3702, 0.0484], ["Ge", "4c", 0, 0.7438, 0.25], ["C", "4a", 0, 0, 0]], "relaxed_in": "r²SCAN", "starting_structure": "a calculated one from the Materials Project"}, "values": {"filled_shells": {"V 3d": {"electrons_per_atom": 3.9, "centre_eV": -2.39, "lower_mark_eV": -6.0, "upper_mark_eV": -0.5}, "Ge 4s": {"electrons_per_atom": 1.4, "centre_eV": -9.81, "lower_mark_eV": -10.9, "upper_mark_eV": -6.5}, "Ge 4p": {"electrons_per_atom": 3.1, "centre_eV": -3.87, "lower_mark_eV": -6.5, "upper_mark_eV": -2.1}, "C 2p": {"electrons_per_atom": 3.3, "centre_eV": -4.59, "lower_mark_eV": -6.1, "upper_mark_eV": -3.0}}, "states_at_the_fermi_level_per_eV_per_atom": 0.55, "mean_states_per_eV_per_atom_in_ranges_from_the_fermi_level": {"−1.5 to 0 eV": 0.59, "−0.3 to 0 eV": 0.57, "0 to 0.3 eV": 0.59, "0 to 1.5 eV": 1.01}, "shares_at_the_fermi_level_percent": {"V 3d": 92, "Ge 4p": 3, "C 2p": 2, "the rest": 3}, "states_at_the_fermi_level_per_eV_per_atom_of_its_element": {"V 3d": 0.84, "Ge 4s": 0.006, "Ge 4p": 0.09, "C 2p": 0.062}}, "ground_state": {"method": "r²SCAN", "program": "our DFT code", "energy_above_hull_meV_per_atom": 0, "magnetic_order": "none"}, "notes_on_the_results": {"notes": ["Within 1.5 eV of the Fermi level the density of states, per eV and atom and averaged over about 0.1 eV, is highest (1.50) at the upper end of that range. Within 1.5 eV of the Fermi level it is lowest (0.52) at −0.60 eV."]}, "run_times": {"this_property": ["Our DFT code, r²SCAN single point with density of states (10 atoms, 720 k-points, 4,356-point k-mesh for the density of states): 19 s on 16 vCPUs (AMD EPYC)."]}}